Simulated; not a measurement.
{"formula": "Al(NO3)3·6H2O", "space_group": "C2/c", "property": "refractive index and optical absorption", "method": {"name": "r²SCAN+rVV10 by independent particles, moved to HSE06's gap, without excitons, local fields, phonons or spin–orbit coupling", "program": "dft", "known_error": "In our tests on three crystals of molecules or rare-gas atoms the refractive index was 6 to 9% too high, partly because their relaxed cells are denser than the measured ones."}, "notes": ["The nitrate ion also absorbs light near 4.1 eV, by an excitation within the ion, which a band gap leaves out (in water at 303 nm: Holliman et al., 2017, Sci. Rep. 7, 11105).", "The onsets rest on HSE06's gap, which is too narrow in such crystals, and leave out excitons, which lower a real edge and so take back much of that error, or reverse it. In our two tests, that gap lay 0.3 and 0.4 eV above the measured edge of absorption.", "The remaining notes are on the crystal's structure and ground state.", "In a crystal of molecules, the gap in r²SCAN+rVV10 was typically 35 to 45% narrower than by G₀W₀ in our tests."], "caution": "The crystal's structure or ground state is in some doubt; see the notes after the results.", "structure": {"cell": {"a": 10.779, "b": 12.049, "c": 8.557, "beta": 93.15}, "sites": [["N", "4e", 0, 0.0433, 0.25], ["N", "8f", 0.153, 0.3939, 0.5215], ["H", "8f", 0.0305, 0.3103, 0.9196], ["H", "8f", 0.1202, 0.3675, 0.7944], ["H", "8f", 0.1057, 0.0979, 0.8938], ["H", "8f", 0.1281, 0.2162, 0.2445], ["H", "8f", 0.1903, 0.336, 0.2605], ["H", "8f", 0.2087, 0.0436, 1.0137], ["Al", "4c", 0.25, 0.25, 0], ["O", "4e", 0, 0.9376, 0.25], ["O", "8f", 0.1053, 0.2996, 0.5071], ["O", "8f", 0.0824, 0.0933, 0.329], ["O", "8f", 0.1164, 0.316, 0.884], ["O", "8f", 0.1368, 0.4519, 0.6397], ["O", "8f", 0.1664, 0.1139, 0.9824], ["O", "8f", 0.1673, 0.2761, 0.1861], ["O", "8f", 0.2177, 0.4306, 0.4149]], "relaxed_in": "r²SCAN+rVV10", "starting_structure": "a measured one from the Crystallography Open Database"}, "values": {"refractive_index_at_long_wavelengths": 1.55, "electronic_permittivity": 2.39, "refractive_index_at_589_nm": 1.56, "refractive_index_at_589_nm_by_polarisation": {"at 17° from a": 1.51, "at 14° from c": 1.57, "along b": 1.61}, "birefringence_at_long_wavelengths": 0.092, "birefringence_at_589_nm": 0.098, "abbe_number": 49, "onset_of_direct_absorption_at_1_per_μm_eV": 5.76, "onset_above_band_gap_eV": 0.06, "onset_of_direct_absorption_at_10_per_μm_eV": 6.84, "direct_absorption_at_589_nm_per_μm": 0, "efficiency_of_an_ideal_solar_cell_0.5_μm_thick_by_direct_absorption_percent": 0.0}, "ground_state": {"method": "r²SCAN+rVV10", "program": "dft", "energy_above_hull_meV_per_atom": 0, "magnetic_order": "none"}, "notes_on_the_results": {"notes": ["Every transition is moved up by 1.52 eV, which makes the least direct gap 5.70 eV, as in HSE06. That is also its band gap.", "The transition across r²SCAN+rVV10's least direct gap, at Γ, is forbidden or nearly so: its Kane energy 2|p|²/m is under 0.01 eV. The first transition at that point whose mean Kane energy is 1 eV or more lies 1.33 eV higher.", "Some polarisation reaches 1 per μm at 5.72 eV, and at 5.86 eV all of them do, a spread of 0.14 eV. The first polarisation lies perpendicular to the bc plane and the last at 20° from c, 70° apart.", "Up to 13 eV, the mean ε₂, smoothed by 0.1 eV, has peaks of 0.14 at 6.0 eV and 6.8 at 7.1 eV.", "The remaining notes are on the crystal's structure and ground state.", "Its volume ends 7% smaller and its cell's a ends 7% shorter than in the measured structure from which it began. The calculation leaves out thermal and zero-point expansion."]}, "run_times": {"this_property": ["HSE06 single point with band energies (62 atoms, 12 k-points, bands at 3 k-points): 22 s on 16 vCPUs (AMD EPYC).", "r²SCAN+rVV10 single point with independent-particle optics (62 atoms, 32 k-points, 16-point k-mesh for the optics, 261 bands, k·p interpolation between the k-points): 68 s on 16 vCPUs (Intel Xeon).", "r²SCAN+rVV10 single point with independent-particle optics (62 atoms, 32 k-points, 1 k-point for the optics, 91 empty bands): 57 s on 16 vCPUs (Intel Xeon).", "Together these used 39 vCPU-minutes."]}}